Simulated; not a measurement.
{"series": "Splitting the dimer of MCl2(OAc), in the gas", "what_changes": "the central atom, M", "about": "These values are gathered from the members' own records, and the series may have further members that aren't given here. A pair of members is compared in the methods that have both. The methods disagree on it if two put it in opposite orders, each by more than any stated margin, and it's otherwise too close to tell if one is within that margin. Signs are counted likewise. A percentage is null where the mean size is within the margin. Agreement between methods doesn't show that they're right.", "quantities": [{"quantity": "the reaction's enthalpy at 298 K, in kJ/mol", "methods_and_checks": ["Single points, in Gaussian bases, on PBE0-D3(BJ) structures, with shared vibrational and spin–orbit terms. CCSD(T) is in a triple-zeta basis, with MP2's correction to quadruple zeta. A member may never have been made. The check that follows covers only the members that are marked as within it. On 20 measured enthalpies of splitting dimers (halides of Li, Na, K, Al, Ga, In, Sn and Fe, and Al2Me6), ωB97M-V is off by a mean of 5 kJ/mol (3.1%), and passes the marks that were set beforehand."], "members": [{"member": "AlCl2(OAc)", "note": "The dimer is bridged by 2 OAc.", "ωB97M-V": 151.3, "PBE0-D3(BJ)": 149.2, "r²SCAN-D4": 150.5, "ωB97M(2)": 141.9, "CCSD(T)": 145.7}, {"member": "GaCl2(OAc)", "note": "The dimer is bridged by 2 OAc.", "ωB97M-V": 110.5, "PBE0-D3(BJ)": 105.8, "r²SCAN-D4": 105.6, "ωB97M(2)": 103.3, "CCSD(T)": 106.9}, {"member": "InCl2(OAc)", "note": "The dimer is bridged by 2 OAc.", "ωB97M-V": 107.6, "PBE0-D3(BJ)": 98.7, "r²SCAN-D4": 101.6, "ωB97M(2)": 103.3, "CCSD(T)": 105.0}], "agreement": {"margin": 4.0, "all methods": {"on_each_member's_sign": {"agree": 3, "disagree": 0}, "on_each_pair's_order": {"agree": 2, "disagree": 0, "too_close_to_tell": 1}}, "PBE0-D3(BJ) against ωB97M-V": {"on_each_member's_sign": {"agree": 3, "disagree": 0}, "on_each_pair's_order": {"agree": 2, "disagree": 0, "too_close_to_tell": 1}, "mean_difference": -5.23, "mean_absolute_difference_as_percent_of_the_mean_size": 4.3, "mean_absolute_difference_in_changes_between_members_as_percent_of_their_mean_size": 15.6}, "r²SCAN-D4 against ωB97M-V": {"on_each_member's_sign": {"agree": 3, "disagree": 0}, "on_each_pair's_order": {"agree": 2, "disagree": 0, "too_close_to_tell": 1}, "mean_difference": -3.9, "mean_absolute_difference_as_percent_of_the_mean_size": 3.2, "mean_absolute_difference_in_changes_between_members_as_percent_of_their_mean_size": 11.9}, "ωB97M(2) against ωB97M-V": {"on_each_member's_sign": {"agree": 3, "disagree": 0}, "on_each_pair's_order": {"agree": 2, "disagree": 0, "too_close_to_tell": 1}, "mean_difference": -6.97, "mean_absolute_difference_as_percent_of_the_mean_size": 5.7, "mean_absolute_difference_in_changes_between_members_as_percent_of_their_mean_size": 11.7}, "CCSD(T) against ωB97M-V": {"on_each_member's_sign": {"agree": 3, "disagree": 0}, "on_each_pair's_order": {"agree": 2, "disagree": 0, "too_close_to_tell": 1}, "mean_difference": -3.93, "mean_absolute_difference_as_percent_of_the_mean_size": 3.2, "mean_absolute_difference_in_changes_between_members_as_percent_of_their_mean_size": 6.9}}}]}